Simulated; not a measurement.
{"formula": "Tl2Te3", "space_group": "Cc", "property": "an insulator's gap by GW with its levels iterated, and r²SCAN's screening held", "method": {"name": "evGW₀, starting from the crystal as relaxed in r²SCAN+rVV10", "program": "VASP 6.6.1; our DFT code", "as_run": ["evGW₀, by VASP on top of our DFT code's G₀W₀, on the structure that r²SCAN+rVV10 relaxed in our DFT code, without spin–orbit coupling or phonons. The levels in G are iterated, while the orbitals and the screening stay r²SCAN's."], "by_quantity": ["band gap, least direct gap: evGW₀"], "in_general": "The quasiparticle levels are put back into the Green's function until they reproduce themselves, while the orbitals and the screening stay r²SCAN's. That suits s and p semiconductors, and fails where r²SCAN's bands are poor. Spin–orbit coupling and phonons are left out. On nine simple solids it missed measured gaps, with phonons' effect removed, by 0.1 eV on average and 0.4 at worst. Our DFT code calculates the first step and VASP the further cycles. Our own scripts extrapolate the first step in plane waves and k-points, add the cycles' change, and interpolate onto denser bands."}, "notes": ["evGW₀, by VASP on top of our DFT code's G₀W₀, on the structure that r²SCAN+rVV10 relaxed in our DFT code, without spin–orbit coupling or phonons. The levels in G are iterated, while the orbitals and the screening stay r²SCAN's."], "structure": {"cell": {"a": 12.005, "b": 6.732, "c": 10.298, "beta": 123}, "sites": [["Tl", "4a", 0, 0.0127, 0], ["Tl", "4a", 0.0747, 0.4112, 0.7403], ["Te", "4a", 0.266, 0.2326, 0.5206], ["Te", "4a", 0.2852, 0.3537, 0.1375], ["Te", "4a", 0.3308, 0.0511, 0.8013]], "relaxed_in": "r²SCAN+rVV10", "starting_structure": "a calculated one from the Materials Project"}, "values": {"band_gap_by_evGW₀_in_eV": 0.79, "least_direct_gap_by_evGW₀_in_eV": 1.18}, "notes_on_the_results": {"notes": ["Band gap by evGW₀: 0.79 eV, indirect, from a point near k = (0.42, 0, −0.56) to a point near k = (0, 0.44, 0). The least direct gap is 1.18 eV, at a point near k = (0.15, 0.54, −0.01). Here k is in the reciprocal axes of the conventional cell.", "Between the two edge states r²SCAN gives a gap of 0.52 eV, one step of GW from it gives 0.75 and evGW₀ gives 0.79.", "One step keeps only the share Z of the correction, 0.75 at the top and 0.75 at the bottom, and iterating the levels restores part of the rest.", "Convergence: the first step is our DFT code's, extrapolated in its k-mesh and basis, with a remainder that is fitted to higher cutoffs in small cells. What the cycles add to it is VASP's, on 8 k-points with the screening cut off at 100 eV. The numerical error is about ±0.10 eV, its largest part from the first step's extrapolations.", "Spin–orbit coupling narrows r²SCAN's gap by 0.18 eV, which isn't included."], "on_the_method": {"caveats": ["The numerical error is about ±0.10 eV, its largest part from the first step's extrapolations."], "uncertainty_of_the_calculation": {"band gap": "0.1 eV"}}}, "run_times": {"this_calculation": ["Our DFT code, G₀W₀@r²SCAN quasiparticle energies with their ground state, 3 runs (10 atoms): from 13 s (4 k-points, 867 bands, 100 eV screening cutoff) to 34 s (9 k-points, 867 bands, 100 eV screening cutoff) on 4 vCPUs (AMD EPYC), summing to 74 s.", "Our DFT code, G₀W₀@r²SCAN quasiparticle energies with their ground state, 2 runs (10 atoms): 29 s (4 k-points, 1,770 bands, 165 eV screening cutoff) and 35 s (18 k-points, 867 bands, 100 eV screening cutoff) on 16 vCPUs (Intel Xeon).", "Our DFT code, G₀W₀@r²SCAN quasiparticle energies with their ground state (10 atoms, 4 k-points, 3,413 bands, 260 eV screening cutoff): 81 s on 60 vCPUs (AMD EPYC).", "Our DFT code, r²SCAN+rVV10 single point with band energies (10 atoms, 60 k-points, bands at 8 k-points): 19 s on 4 vCPUs (Intel Xeon 6975P-C).", "Our DFT code, r²SCAN single point, 2 runs (10 atoms): 9 s (36 k-points) and 28 s (108 k-points) on 4 vCPUs (Intel Xeon 6975P-C).", "Our DFT code, r²SCAN single point with band energies, 5 runs (10 atoms, 60 k-points): from 12 s (bands at 4 k-points) to 70 s (bands at 115 k-points) on 4 vCPUs, summing to 2.6 min.", "Our DFT code, r²SCAN+SOC single point with band energies (10 atoms, 48 k-points, with a search for the band edges over many further k-points): 4 s on one H100 GPU."]}}